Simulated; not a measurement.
{"formula": "ScHfCoIr", "space_group": "F-43m", "property": "surface energy and work function", "of": {"face": "(1 1 1)", "terminations": ["half a plane of Co, with Sc at 0.93 Å beneath it as cut", "half a plane of Co, with Hf at 0.93 Å beneath it as cut"]}, "method": {"name": "r²SCAN on a slab", "program": "dft", "known_error": "In our r²SCAN tests on four faces of Fe and Ni, work functions were 0.25 to 1.0 eV too low, and Fe's mean surface energy matched measurement; other magnets' are untested."}, "notes": ["The slab was started in the crystal's magnetic order, and no other was tried at the face.", "The surface stress is rough: in our test on one face of a metal, it went from 0.8 to 1.9 N/m with the mesh and the thickness.", "The moments are sizes, for each element's outermost atoms, however deep those lie. Each is within a sphere whose radius is about 0.4 of its atom's shortest bond, so a change in that bond at the face changes the value by that alone.", "The cut leaves half of one plane on each side, and a face that ends in a whole plane can have very different values.", "The cut breaks 16.8 Co–Ir (3.21 Å), 16.8 Sc–Hf (3.21 Å), 11.2 Hf–Co (2.78 Å), 11.2 Sc–Co (2.78 Å), 5.6 Hf–Ir (2.78 Å) and 5.6 Sc–Ir (2.78 Å) bonds per nm², for the two new faces together.", "The slab's two sides differ, so its energy and stress are their means, and any pair of numbers is in the order of the terminations.", "The slab is bare and stoichiometric. A learned potential (PET-OMat) chose its cut and starting positions, from which r²SCAN relaxed it, with its middle held. A reconstruction may have been missed, and no other thickness was tried.", "The values leave out spin–orbit coupling.", "The remaining notes are on the crystal's structure and ground state.", "r²SCAN can give a metal moments that are too large, or that the real one lacks, and can choose the wrong order."], "caution": "Some of these results are doubtful; see the notes after them.", "values": {"mean_surface_energy_J_per_m2": 2.12, "work_function_eV": [3.23, 3.41], "mean_tensile_surface_stress_averaged_over_directions_N_per_m": 2.5, "outer_atoms_move_out_from_slab_middle_A": [{"Co": -0.35}, {"Co": -0.39}], "moment_within_spheres_of_topmost_atoms_μB": [{"Co": 1.65}, {"Co": 1.62}], "their_moment_within_spheres_in_the_crystal_μB": [{"Co": 1.51}, {"Co": 1.51}]}, "structure": {"cell": {"a": 6.416}, "sites": [["Sc", "4a", 0, 0, 0], ["Hf", "4b", 0.5, 0.5, 0.5], ["Co", "4c", 0.25, 0.25, 0.25], ["Ir", "4d", 0.75, 0.75, 0.75]], "relaxed_in": "r²SCAN", "starting_structure": "a calculated one from the Alexandria database", "slab": {"atoms": 24, "thickness_A": 11.1, "surface_cell": {"a": 4.54, "b": 7.86, "gamma": 90.0}}}, "ground_state": {"method": "r²SCAN", "program": "dft", "energy_above_hull_meV_per_atom": 0, "magnetic_order": "ferromagnetic"}, "notes_on_the_results": {"notes": ["Those differ slightly, which adds to the error of any difference between the runs, and can by itself fail a check.", "Another cut of this face gives 2.11 J/m², as the mean of its two sides."]}, "run_times": {"this_property": ["The learned potential PET-OMat, first guess at the structure, which DFT may not use (4 atoms): 14 s on 4 vCPUs (Intel Xeon).", "The learned potential PET-OMat, screening and relaxations of candidate slabs, 3 runs (at most 96 atoms): from 25 s (1 face) to 71 s (8 faces) on 16 vCPUs, summing to 2.0 min.", "r²SCAN relaxation in a fixed cell, 5 runs (spin-polarised, cell with vacuum): from 35 s (12 atoms, 64 k-points, 6 steps) to 4.6 min (24 atoms, 40 k-points, 6 steps) on 16 vCPUs (Intel Xeon), summing to 14 min.", "r²SCAN single point, 7 runs (spin-polarised): from 35 s (12 atoms, 144 k-points, cell with vacuum) to 4.0 min (32 atoms, 81 k-points, cell with vacuum) on 16 vCPUs (Intel Xeon), summing to 18 min.", "r²SCAN single point, 2 runs (4 atoms, spin-polarised): 2.4 min (2,592 k-points) and 2.9 min (3,024 k-points) on 4 vCPUs (Intel Xeon).", "r²SCAN single point (4 atoms, 3,132 k-points, spin-polarised): 19 min on 4 vCPUs (Intel Xeon).", "Together these used 11 vCPU-hours.", "These runs were for 5 cuts of its faces together."]}}